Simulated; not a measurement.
{"material": "monolayer PtSe₂ on Mg(0001)", "family": "contacts to monolayer semiconductors", "design": {"channel": "PtSe2", "contact": "Mg", "face": null}, "system": "monolayer PtSe₂ on Mg(0001)", "channel": "PtSe₂", "contact": "Mg", "contact_structure": "hcp", "contact_face": "(0001)", "method": "One unstrained sheet on a slab of the contact, relaxed in r²SCAN+rVV10 by our DFT code, with 0.1 eV of Gaussian smearing, from a structure that the learned potential PET-MAD had chosen and relaxed. The free sheet's HSE06 band edges, with spin–orbit shifts from r²SCAN in VASP, are placed by the electrostatic potential at the sheet's innermost atoms. The values are the cells' weighted mean.", "check_against_measurements": {"summary": "Against published spectra of 18 monolayers on clean conductors (such as those of Bruix et al.), hole barriers were 0.20 eV off (root mean square, and 0.64 at worst), and the change from one channel to another 0.13 eV off, while three monolayer transistors' electron barriers (Xing et al. and Liu et al.) were 0.16 to 0.63 eV under the calculated ones. The change from one contact to another is much less sure: in those spectra it was 0.23 eV off, no better than predicting no change (0.20), and in devices, mostly of thicker flakes that were calculated as one sheet, it was 0.34 eV off against 0.42, a gain that rests on one laboratory's series, with only 5 of 14 large calculated changes measured at half their size or more. One more measured contact gave no result, as its relaxation didn't settle. A later comparison, with one spectrum each of MoSSe, WSSe, PtTe₂, phosphorene, arsenene and PbI₂ (such as that of Sakano et al.), was worse: their hole barriers were 0.38 eV off (0.73 for phosphorene), and a change of channel 0.41 eV, against 0.73 for predicting none. Beyond those, only the dichalcogenides of Mo and W, PtSe₂, InSe and GaSe were compared. The other properties, the metallic compounds and most of the other contacts weren't.", "properties": {"electron barrier": {"bar": "missed, with an error of 0.23 eV in a change of contact in spectra, against 0.20 for predicting no change, though it met the bar in devices and, over all the spectra, for a change of channel", "least_change_taken_as_resolved": "0.45 eV"}, "hole barrier": {"bar": "missed, with an error of 0.23 eV in a change of contact in spectra, against 0.20 for predicting no change, though it met the bar in devices and, over all the spectra, for a change of channel", "least_change_taken_as_resolved": "0.45 eV"}}, "failed": {"a barrier's change between two contacts, against spectra": "an error in a change of 0.23 eV, against a bar of 0.40 and 0.20 for predicting no change, though it beat that against devices"}}, "limits": "This is an ideal, clean and static contact to an undoped sheet, unlike a metal that is evaporated straight onto one. The free sheet's edges are moved rigidly, which leaves out the contact's screening of the gap and the mixing of their states. Barriers read from transistors can be far lower. Only pure Fe, Co and Ni have spin, and no charge density wave is looked for, though a contact's free top layer can relax into one. The sheet can shift one thin slab's work function by up to about 0.3 eV.", "caution": "Some of these results are doubtful; see the notes after them.", "definitions": "The electron barrier is the sheet's conduction edge less the Fermi level, and the hole barrier the Fermi level less its valence edge. The spacing is between the two facing planes of atoms. The work of separation parts the two without letting either relax.", "free_sheet": {"structure": "1T", "lattice_A": [3.684, 3.684], "ionisation_energy_eV": 5.874, "electron_affinity_eV": 4.133}, "values": {"electron_barrier_eV": 1.324, "hole_barrier_eV": 0.418, "work_function_of_slab_underside_eV": 3.742, "vacuum_level_change_on_adding_sheet_eV": 1.257, "rigid_work_of_separation_J_per_m2": 1.376, "spacing_between_outer_planes_A": 2.228}, "cells": [{"contact_thickness": "4 planes", "contact_strains": [0.0054, 0.0054], "area_A2": 35.27, "weight": 0.5, "values": {"electron_barrier_eV": 1.272, "hole_barrier_eV": 0.47, "work_function_of_slab_underside_eV": 3.726, "vacuum_level_change_on_adding_sheet_eV": 1.263, "rigid_work_of_separation_J_per_m2": 1.267, "spacing_between_outer_planes_A": 2.219}, "largest_force_eV_per_A": 0.023, "structure_from_learned_potential": {"cell_A": [[0.0, 6.382, 0.0], [-5.527, -3.191, 0.0], [0.0, 0.0, 26.769]], "symbols": ["Pt", "Se", "Se", "Pt", "Se", "Se", "Pt", "Se", "Se", "Mg", "Mg", "Mg", "Mg", "Mg", "Mg", "Mg", "Mg", "Mg", "Mg", "Mg", "Mg", "Mg", "Mg", "Mg", "Mg"], "positions_A": [[-6.444, 0.546, 18.425], [-6.425, 2.678, 19.768], [-4.608, 1.61, 16.933], [-2.764, 0.549, 18.424], [-2.768, 2.652, 19.769], [-0.922, 1.611, 16.978], [-4.606, 3.734, 18.425], [-4.619, 5.881, 19.768], [-2.765, 4.801, 17.147], [0.011, 3.18, 14.782], [-2.752, 1.608, 14.784], [-0.016, 0.006, 14.782], [-2.759, -1.595, 14.56], [-4.606, -1.595, 12.194], [-1.842, 0.0, 12.194], [-4.606, 1.595, 12.194], [-1.842, 3.191, 12.194], [0.0, 3.191, 9.608], [-2.763, 1.595, 9.608], [0.0, 0.0, 9.608], [-2.763, -1.595, 9.608], [-4.606, -1.595, 7.0], [-1.842, 0.0, 7.0], [-4.606, 1.595, 7.0], [-1.842, 3.191, 7.0]]}, "structure_after_dft": {"cell_A": [[0.0, 6.382, 0.0], [-5.527, -3.191, 0.0], [0.0, 0.0, 26.769]], "symbols": ["Pt", "Se", "Se", "Pt", "Se", "Se", "Pt", "Se", "Se", "Mg", "Mg", "Mg", "Mg", "Mg", "Mg", "Mg", "Mg", "Mg", "Mg", "Mg", "Mg", "Mg", "Mg", "Mg", "Mg"], "positions_A": [[-6.437, 0.546, 18.45], [-6.325, 2.607, 19.79], [-4.602, 1.604, 16.656], [-2.762, 0.543, 18.453], [-2.862, 2.603, 19.788], [-0.914, 1.603, 17.074], [-4.596, 3.728, 18.452], [-4.603, 5.987, 19.789], [-2.757, 4.797, 17.195], [-0.017, 3.162, 14.807], [-2.722, 1.598, 14.806], [-0.018, 0.037, 14.804], [-2.763, -1.594, 14.608], [-4.606, -1.595, 12.211], [-1.842, 0.0, 12.211], [-4.606, 1.595, 12.211], [-1.842, 3.191, 12.211], [0.0, 3.191, 9.597], [-2.763, 1.595, 9.597], [0.0, 0.0, 9.597], [-2.763, -1.595, 9.597], [-4.606, -1.595, 6.972], [-1.842, 0.0, 6.972], [-4.606, 1.595, 6.972], [-1.842, 3.191, 6.972]]}}, {"contact_thickness": "5 planes", "contact_strains": [0.0054, 0.0054], "area_A2": 35.27, "weight": 0.5, "values": {"electron_barrier_eV": 1.376, "hole_barrier_eV": 0.366, "work_function_of_slab_underside_eV": 3.758, "vacuum_level_change_on_adding_sheet_eV": 1.251, "rigid_work_of_separation_J_per_m2": 1.486, "spacing_between_outer_planes_A": 2.237}, "largest_force_eV_per_A": 0.035, "structure_from_learned_potential": {"cell_A": [[0.0, 6.382, 0.0], [-5.527, -3.191, 0.0], [0.0, 0.0, 29.347]], "symbols": ["Pt", "Se", "Se", "Pt", "Se", "Se", "Pt", "Se", "Se", "Mg", "Mg", "Mg", "Mg", "Mg", "Mg", "Mg", "Mg", "Mg", "Mg", "Mg", "Mg", "Mg", "Mg", "Mg", "Mg", "Mg", "Mg", "Mg", "Mg"], "positions_A": [[-4.607, 3.741, 21.004], [-4.62, 5.889, 22.346], [-2.766, 4.807, 19.725], [-0.918, 3.744, 21.003], [-0.9, 5.876, 22.347], [0.916, 4.808, 19.51], [-2.766, 6.938, 21.002], [-2.77, 9.041, 22.347], [-0.923, 7.999, 19.555], [0.011, 3.183, 17.36], [-2.753, 1.61, 17.363], [-0.017, 0.011, 17.361], [-2.759, -1.594, 17.138], [-4.606, -1.595, 14.777], [-1.842, 0.0, 14.777], [-4.606, 1.595, 14.777], [-1.842, 3.191, 14.777], [0.0, 3.191, 12.201], [-2.763, 1.595, 12.201], [0.0, 0.0, 12.201], [-2.763, -1.595, 12.201], [-4.606, -1.595, 9.609], [-1.842, 0.0, 9.609], [-4.606, 1.595, 9.609], [-1.842, 3.191, 9.609], [0.0, 3.191, 7.0], [-2.763, 1.595, 7.0], [0.0, 0.0, 7.0], [-2.763, -1.595, 7.0]]}, "structure_after_dft": {"cell_A": [[0.0, 6.382, 0.0], [-5.527, -3.191, 0.0], [0.0, 0.0, 29.347]], "symbols": ["Pt", "Se", "Se", "Pt", "Se", "Se", "Pt", "Se", "Se", "Mg", "Mg", "Mg", "Mg", "Mg", "Mg", "Mg", "Mg", "Mg", "Mg", "Mg", "Mg", "Mg", "Mg", "Mg", "Mg", "Mg", "Mg", "Mg", "Mg"], "positions_A": [[-4.594, 3.722, 21.066], [-4.596, 6.027, 22.415], [-2.755, 4.797, 19.816], [-0.902, 3.736, 21.059], [-0.762, 5.771, 22.417], [0.925, 4.793, 19.127], [-2.76, 6.927, 21.067], [-2.887, 8.971, 22.412], [-0.911, 7.982, 19.724], [-0.031, 3.141, 17.357], [-2.709, 1.595, 17.36], [-0.032, 0.052, 17.354], [-2.765, -1.596, 17.204], [-4.606, -1.595, 14.787], [-1.842, 0.0, 14.787], [-4.606, 1.595, 14.787], [-1.842, 3.191, 14.787], [0.0, 3.191, 12.199], [-2.763, 1.595, 12.199], [0.0, 0.0, 12.199], [-2.763, -1.595, 12.199], [-4.606, -1.595, 9.59], [-1.842, 0.0, 9.59], [-4.606, 1.595, 9.59], [-1.842, 3.191, 9.59], [0.0, 3.191, 6.969], [-2.763, 1.595, 6.969], [0.0, 0.0, 6.969], [-2.763, -1.595, 6.969]]}}], "notes_on_the_results": {"notes": ["in the first cell, the atoms of the sheet's lowest plane lie from 1.90 to 2.44 Å over the contact's top plane, and the barriers are means over places that differ by up to 0.02 eV", "in the second cell, the atoms of the sheet's lowest plane lie from 1.81 to 2.50 Å over the contact's top plane, and the barriers are means over places that differ by up to 0.04 eV", "a bond in the sheet has changed by over 10%, so the barriers only say where the free sheet's edges would lie"]}, "run_times": ["starting structure from the learned potential PET-MAD, 2 runs (25 to 29 atoms): 22 to 23 s each on 16 vCPUs (Intel Xeon).", "r²SCAN+rVV10 relaxation in our DFT code, 2 runs (25 to 29 atoms): 157 to 264 s each on 16 vCPUs (AMD EPYC).", "r²SCAN+rVV10 single point in our DFT code, 2 runs (25 to 29 atoms): 70 to 106 s each on 16 vCPUs (AMD EPYC).", "r²SCAN+rVV10 single points on the whole and its two parts in our DFT code, 2 runs (25 to 29 atoms): 46 to 89 s each on 16 vCPUs (AMD EPYC)."]}